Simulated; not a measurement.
{"formula": "La2Rh4Ge3Si", "space_group": "P-4m2", "property": "orbital make-up of the electronic states", "method": {"name": "r²SCAN, with Löwdin's projections of the states", "program": "our DFT code", "known_error": "In our tests on 61 crystals, our DFT code and VASP agreed within 0.05 eV on a centre and 1 point on a share nine times in ten, but another choice of orbitals often changes a share by 10 to 60% of itself, and typically moves a centre by 0.1 eV, or by 0.3 for an early metal's d and 0.7 for a metal's p."}, "notes": ["Our DFT code projects the states on free atoms' orbitals, made orthogonal by Löwdin's method, and our own script averages over energy, so counts and shares are approximate.", "A shell's centre is the mean energy of the middle 80% of its filled states, over all its element's atoms, and its marks are the means around their 10% and 90% points. Its count includes its share of the bonds, so a formally empty shell has one too.", "Energies are from the Fermi level, and states are counted down to −12 eV, or −17 for La 5d, Ge 4s, Ge 4p and Si 3p. A shell may have gaps between its marks, so its centre is a mean and needn't be a level. Weight in a distant band can pull a mark far out, and the centre too.", "Densities of states are of both spins, and are converged to about 5%, except beside narrow peaks and in dips. Those at the Fermi level are averaged over about 0.1 eV, so beside a steep edge they take in its tail.", "The rest of the states lies in shells that aren't named, such as most elements' outer s, or in no orbital, as between the atoms. Most metals' empty p shells aren't projected on, so their neighbours' counts and shares take in part of that weight.", "The d shell of La is wide enough to take in part of the neighbours' states, so its weight in the filled states and at the Fermi level can be too high.", "The f shell of La is empty in the free atom, so its count is mixed in from other states, and its weight in the filled states and at the Fermi level depends much on the projection."], "values": {"filled_shells": {"La 5d": {"electrons_per_atom": 2.1, "centre_eV": -2.73, "lower_mark_eV": -8.0, "upper_mark_eV": -0.3}, "La 4f": {"electrons_per_atom": 0.2, "centre_eV": -1.89, "lower_mark_eV": -5.1, "upper_mark_eV": -0.2}, "Rh 4d": {"electrons_per_atom": 8.3, "centre_eV": -2.81, "lower_mark_eV": -4.7, "upper_mark_eV": -1.3}, "Ge 4s": {"electrons_per_atom": 1.4, "centre_eV": -9.18, "lower_mark_eV": -10.1, "upper_mark_eV": -4.6}, "Ge 4p": {"electrons_per_atom": 2.7, "centre_eV": -3.44, "lower_mark_eV": -5.8, "upper_mark_eV": -0.7}, "Si 3p": {"electrons_per_atom": 2.7, "centre_eV": -3.37, "lower_mark_eV": -7.0, "upper_mark_eV": -0.4}}, "states_at_the_fermi_level_per_eV_per_atom": 0.61, "mean_states_per_eV_per_atom_in_ranges_from_the_fermi_level": {"−1.5 to 0 eV": 0.57, "−0.3 to 0 eV": 0.61, "0 to 0.3 eV": 0.52, "0 to 1.5 eV": 0.48}, "shares_at_the_fermi_level_percent": {"Rh 4d": 33, "La 5d": 26, "Ge 4p": 21, "Si 3p": 9, "La 4f": 3, "Ge 4s": 3, "the rest": 7}, "states_at_the_fermi_level_per_eV_per_atom_of_its_element": {"La 5d": 0.78, "La 4f": 0.091, "Rh 4d": 0.5, "Ge 4s": 0.054, "Ge 4p": 0.42, "Si 3p": 0.53}}, "structure": {"cell": {"a": 4.271, "c": 10.064}, "sites": [["La", "2g", 0, 0.5, 0.2574], ["Rh", "1a", 0, 0, 0], ["Rh", "1b", 0.5, 0.5, 0], ["Rh", "2g", 0, 0.5, 0.6221], ["Ge", "1c", 0.5, 0.5, 0.5], ["Ge", "2g", 0, 0.5, 0.8712], ["Si", "1d", 0, 0, 0.5]], "relaxed_in": "r²SCAN", "starting_structure": "a calculated one from the Alexandria database"}, "ground_state": {"method": "r²SCAN", "program": "our DFT code", "energy_above_hull_meV_per_atom": 38, "magnetic_order": "none"}, "notes_on_the_results": {"notes": ["Within 1.5 eV of the Fermi level the density of states, per eV and atom and averaged over about 0.1 eV, is highest (0.72) at +0.70 eV. Within 1.5 eV of the Fermi level it is lowest (0.33) at +1.15 eV."]}, "run_times": {"this_property": ["Our DFT code, r²SCAN single point with density of states (10 atoms, 256 k-points, 1,575-point k-mesh for the density of states): 32 s on 16 vCPUs (AMD EPYC)."]}}